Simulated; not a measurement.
{"formula": "PbTe2", "space_group": "Pnnm", "property": "a calculation that gave no result", "of": {"calculation": "an absorption spectrum with spin–orbit coupling", "settings": {"gap": "HSE06", "wavelength": 589, "thickness": 500}}, "method": {"name": "an absorption spectrum with spin–orbit coupling, for the crystal as relaxed in r²SCAN+rVV10", "program": "dft"}, "notes": ["The remaining notes are on the crystal's structure and ground state.", "The ground state's two gaps alone don't show whether spin–orbit coupling has inverted the bands.", "Without spin–orbit coupling, the gap in r²SCAN+rVV10 of a compound of Pb, Bi or Po can be far wider than the real one, as it is in PbTe and Bi₂Te₃.", "With spin–orbit coupling a gap in r²SCAN+rVV10 is usually too narrow, unless the bands are inverted, so it needn't be nearer the real one than the gap without."], "structure": {"cell": {"a": 6.124, "b": 7.969, "c": 4.711}, "sites": [["Pb", "2a", 0, 0, 0], ["Te", "4g", 0.1666, 0.3838, 0]], "relaxed_in": "r²SCAN+rVV10", "starting_structure": "a calculated one from the Alexandria database"}, "ground_state": {"method": "r²SCAN+rVV10", "program": "dft", "energy_above_hull_meV_per_atom": 108, "magnetic_order": "none"}, "notes_on_the_results": {"notes": ["With spin–orbit coupling r²SCAN's bands have no gap, against 0.39 eV without it, and a metal's spectrum with the coupling hasn't been set up here.", "The remaining notes are on the crystal's structure and ground state.", "Another structure of this formula, one built by analogy with a form of PbSe₂, in space group I4/mcm, lies 58 meV per atom below the crystal."]}, "run_times": {"this_calculation": ["r²SCAN single point, 2 runs (6 atoms): 6 s (54 k-points) and 9 s (168 k-points) on 4 vCPUs (AMD EPYC).", "r²SCAN single point with band energies, 3 runs (6 atoms, 96 k-points): from 11 s (bands at 49 k-points) to 18 s (bands at 117 k-points) on 4 vCPUs (AMD EPYC), summing to 42 s.", "r²SCAN+SOC single point with band energies (6 atoms, 72 k-points, with a search for the band edges over many further k-points): 15 s on 16 vCPUs (AMD EPYC).", "Together these used 7.8 vCPU-minutes."]}}